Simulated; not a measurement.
{"formula": "Ra2MnUO6", "space_group": "Fm-3m", "property": "band gap", "method": {"name": "HSE06, without phonons or spin–orbit coupling, but for the values that name the coupling", "program": "dft", "known_error": "In our tests on eight chalcogenides of divalent manganese, HSE06 missed the measured gap by 0.3 eV on average, and was about 1 eV too narrow in the one oxide."}, "notes": ["The least direct gap is taken within one spin.", "Excitations within a partly filled d shell can absorb light far below this gap.", "That is with the moments along c, and is only an estimate, since a magnet's band edges may be other states in the two methods.", "The remaining notes are on the crystal's structure and ground state.", "Nearly all the compounds of Ra from which the hull is built are copies of like elements' compounds, so a missing competing phase is likelier than usual.", "r²SCAN+U can choose the wrong magnetic order, or give one to a crystal that really has none."], "structure": {"cell": {"a": 8.586}, "sites": [["Ra", "8c", 0.25, 0.25, 0.25], ["Mn", "4a", 0, 0, 0], ["U", "4b", 0.5, 0.5, 0.5], ["O", "24e", 0.2561, 0, 0]], "relaxed_in": "r²SCAN+U (U = 1.7 eV on Mn and 1 eV on uranium)", "starting_structure": "a guess, made by putting other elements into another crystal's structure, with its cell estimated from like compounds, by learned potentials and a fit to DFT's volumes"}, "values": {"band_gap_eV": 2.51, "gap_type": "indirect, but nearly direct", "valence_top_at": "L", "conduction_bottom_at": "Γ", "least_direct_gap_eV": 2.53, "least_direct_gap_at": "L", "band_gap_with_spin_orbit_eV": 2.4, "sizes_of_the_largest_moments_within_atomic_spheres_μB": {"Mn": 4.25, "U": 0.15}}, "ground_state": {"method": "r²SCAN+U", "program": "dft", "energy_above_hull_meV_per_atom": 0, "band_gap_eV": 1.3, "band_gap_with_spin_orbit_eV": 1.18, "magnetic_order": "ferromagnetic"}, "notes_on_the_results": {"notes": ["Both edges belong to the majority spin.", "The gap with spin–orbit coupling is HSE06's, less the 0.11 eV that the coupling takes from the gap in r²SCAN+U on this structure."]}, "run_times": {"this_property": ["HSE06 single point (10 atoms, 4×4×4 k-mesh, spin-polarised): 39 s on 16 vCPUs (Intel Xeon)."]}}